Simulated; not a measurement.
{"formula": "ZnMnHfS4", "space_group": "Imma", "property": "surface energy and work function", "of": {"face": "(1 0 1)", "termination": "half a plane of Mn, with Zn at 0.85 Å beneath it as cut"}, "method": {"name": "r²SCAN on a slab", "program": "dft", "known_error": "In our r²SCAN tests on four faces of Fe and Ni, work functions were 0.25 to 1.0 eV too low, and Fe's mean surface energy matched measurement; other magnets' are untested."}, "notes": ["The slab was started in the crystal's magnetic order, and no other was tried at the face.", "The surface stress is rough: in our test on one face of a metal, it went from 0.8 to 1.9 N/m with the mesh and the thickness.", "The moments are sizes, for each element's outermost atoms, however deep those lie. Each is within a sphere whose radius is about 0.4 of its atom's shortest bond, so a change in that bond at the face changes the value by that alone.", "The cut leaves half of one plane on each side, and a face that ends in a whole plane can have very different values.", "The cut breaks 6.3 Mn–S (2.53 to 2.63 Å) and 4.2 Zn–S (2.40 Å) bonds per nm², for the two new faces together.", "The slab is bare and stoichiometric. A learned potential (PET-OMat) chose its cut and starting positions, from which r²SCAN relaxed it. A reconstruction may have been missed, and no other thickness was tried.", "The values leave out spin–orbit coupling.", "The remaining notes are on the crystal's structure and ground state.", "r²SCAN can give a metal moments that are too large, or that the real one lacks, and can choose the wrong order."], "caution": "Some of these results are doubtful; see the notes after them.", "structure": {"cell": {"a": 7.293, "b": 7.392, "c": 10.516}, "sites": [["Zn", "4e", 0, 0.25, 0.6421], ["Mn", "4c", 0.25, 0.25, 0.25], ["Hf", "4a", 0, 0, 0], ["S", "8h", 0, 0.0134, 0.2403], ["S", "8i", 0.2425, 0.25, 0.9998]], "relaxed_in": "r²SCAN", "starting_structure": "a calculated one from the Alexandria database", "slab": {"atoms": 56, "thickness_A": 12.0, "surface_cell": {"a": 7.39, "b": 12.8, "gamma": 90.0}}}, "values": {"surface_energy_J_per_m2": 0.47, "work_function_eV": null, "tensile_surface_stress_averaged_over_directions_N_per_m": -0.3, "outer_atoms_move_out_from_slab_middle_A": {"Mn": -0.53}, "moment_within_spheres_of_topmost_atoms_μB": {"Mn": 4.05}, "their_moment_within_spheres_in_the_crystal_μB": {"Mn": 4.28}}, "ground_state": {"method": "r²SCAN", "program": "dft", "energy_above_hull_meV_per_atom": 51, "magnetic_order": "antiferromagnetic"}, "notes_on_the_results": {"notes": ["The crystal has next to no gap, but the slab has one of 0.59 eV, and its Fermi level is taken at the middle of that. So its levels are unreliable, and aren't given as values.", "The remaining notes are on the crystal's structure and ground state.", "The ground state's bands, in r²SCAN, touch or overlap only slightly, and that functional can close a real gap."]}, "run_times": {"this_property": ["The learned potential PET-OMat, first guess at the structure, which DFT may not use (28 atoms): 8 s on 4 vCPUs (AMD EPYC).", "The learned potential PET-OMat, screening and relaxations of candidate slabs, 4 runs: from 95 s (at most 96 atoms, 1 face) to 3.1 min (at most 127 atoms, 4 faces) on 16 vCPUs, summing to 9.6 min.", "r²SCAN relaxation in a fixed cell, 4 runs (spin-polarised, cell with vacuum): from 3.8 min (28 atoms, 25 k-points, 5 steps) to 11 min (56 atoms, 15 k-points, 7 steps) on 16 vCPUs (Intel Xeon), summing to 25 min.", "r²SCAN single point, 8 runs (spin-polarised): from 85 s (28 atoms, 448 k-points) to 10 min (56 atoms, 40 k-points, cell with vacuum) on 16 vCPUs, summing to 40 min.", "r²SCAN single point with band energies, 2 runs (56 atoms, bands at 14 k-points, spin-polarised, cell with vacuum): 8.3 min (40 k-points) and 18 min (32 k-points) on 16 vCPUs (Intel Xeon).", "Together these used 27 vCPU-hours.", "These runs were for 4 cuts of its faces together."]}}